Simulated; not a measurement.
{"formula": "K4SrBr6", "space_group": "R-3c", "property": "spin–orbit splittings at the band edges", "method": {"name": "r²SCAN with spin–orbit coupling", "program": "dft", "known_error": "In our tests on 11 semiconductors with no atom heavier than tellurium, r²SCAN's split-off energies were typically 5% under the measured ones (in Carrier and Wei, arXiv:cond-mat/0403409), while its gaps are usually too narrow, and its spin splittings have had only one test against measurement (Sakano et al., arXiv:1205.3005)."}, "notes": ["The bands, and so the gap, were made self-consistent with spin–orbit coupling, with no atom moved.", "The crystal has an inversion, which with time reversal keeps every level twofold, so no band's spins are split.", "The remaining notes are on the crystal's structure and ground state.", "The gap of a halide in r²SCAN+rVV10 is typically 25 to 35% too narrow, by our tests."], "structure": {"cell": {"a": 12.945, "c": 15.802}, "sites": [["K", "6a", 0, 0, 0.25], ["K", "18e", 0.3793, 0, 0.25], ["Sr", "6b", 0, 0, 0], ["Br", "36f", 0.0326, 0.2009, 0.3896]], "relaxed_in": "r²SCAN+rVV10", "starting_structure": "a calculated one from the Alexandria database"}, "values": {"r²SCAN_gap_without_the_coupling_eV": 4.98, "r²SCAN_gap_with_the_coupling_eV": 4.88, "valence_top_at": "Γ", "conduction_bottom_at": "Γ", "valence_spin_splitting_meV": 0, "valence_spin_splitting_coefficient_α_eV_Å": 0, "conduction_spin_splitting_meV": 0, "conduction_spin_splitting_coefficient_α_eV_Å": 0}, "ground_state": {"method": "r²SCAN+rVV10", "program": "dft", "energy_above_hull_meV_per_atom": 37, "magnetic_order": "none"}, "notes_on_the_results": {"notes": ["Without the coupling, neither edge is a threefold level that lies clear of the other bands, so no split-off energy is given."]}, "run_times": {"this_property": ["r²SCAN single point, 2 runs (22 atoms): 13 s (3×3×3 k-mesh) and 22 s (54 k-points) on 4 vCPUs (Intel Xeon).", "r²SCAN single point with band energies, 3 runs (22 atoms, 3×3×3 k-mesh): from 13 s (bands at 19 k-points) to 17 s (bands at 28 k-points) on 16 vCPUs (Intel Xeon), summing to 46 s.", "r²SCAN+SOC single point with band energies (22 atoms, 3×3×3 k-mesh, with a search for the band edges over many further k-points): 11 s on 16 vCPUs (AMD EPYC).", "Together these used 18 vCPU-minutes."]}}